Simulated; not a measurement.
{"formula": "Hf3O3N2", "space_group": "Cmc2_1", "property": "Seebeck coefficient against doping and temperature", "of": {"carriers": "holes"}, "method": {"name": "Boltzmann equation at a constant relaxation time, on r²SCAN's bands with spin–orbit coupling", "program": "The DFT code and BoltzTraP2 26.3.1", "known_error": "In our only tests with gaps over 1 eV in r²SCAN, on three oxides and TiCoSb, whose gaps reach 2.2 eV, it fell short of all 14 measured coefficients, typically by a third. Our checks add no k-points between the lines that a note describes, so a value can occasionally be off by several times what they show, above all where many bands cross near an edge, as in a supercell."}, "notes": ["Each mass is that of one parabolic band with as many holes and the same conductivity or Seebeck coefficient.", "The values without an axis are for grains of all orientations side by side.", "While one sign of carrier conducts, the coefficient depends on how the relaxation time changes with energy, and not on its length. The second set of values has scattering in proportion to the density of states, which in doped crystals missed measurements by more, nearly always falling short, and sometimes had the wrong sign.", "Doping only moves the Fermi level in the static crystal's bands, which is crude at 10²¹ per cm³. Phonon drag and polarons are left out, and whether the crystal can be so doped or so heated isn't calculated.", "The remaining notes are on the crystal's structure and ground state.", "The gap in r²SCAN is typically 20 to 30% too narrow, by our tests."], "caution": "Some of these results are doubtful; see the notes after them.", "structure": {"cell": {"a": 3.939, "b": 10.621, "c": 10.708}, "sites": [["Hf", "4a", 0, 0.1362, 0], ["Hf", "4a", 0, 0.1363, 0.3851], ["Hf", "4a", 0, 0.1847, 0.6949], ["O", "4a", 0, 0.0438, 0.5631], ["O", "4a", 0, 0.2455, 0.2066], ["O", "4a", 0, 0.309, 0.8646], ["N", "4a", 0, 0.0475, 0.8316], ["N", "4a", 0, 0.294, 0.5213]], "relaxed_in": "r²SCAN", "starting_structure": "a calculated one from the Alexandria database"}, "values": {"net_doping_per_cm3": [1e+18, 1e+19, 1e+20, 1e+21], "seebeck_coefficient_microvolt_per_K": {"300 K": [702, 504, 309, 134], "600 K": [777, 579, 381, 186], "900 K": [809, 611, 412, 214]}, "seebeck_coefficient_with_scattering_by_density_of_states_microvolt_per_K": {"300 K": [625, 428, 235, 79], "600 K": [732, 534, 337, 154], "900 K": [782, 583, 386, 193]}, "seebeck_coefficient_by_axis_microvolt_per_K": {"a": {"300 K": [679, 481, 285, 103], "600 K": [763, 564, 367, null], "900 K": [null, null, null, null]}, "b": {"300 K": [664, 466, 270, 83], "600 K": [736, 538, 340, 146], "900 K": [793, 594, 396, 206]}, "c": {"300 K": [716, 518, 323, 148], "600 K": [786, 588, 390, 192], "900 K": [809, 611, 412, 212]}}, "conductivity_over_relaxation_time_1e18_per_ohm_m_s": {"300 K": [0.011, 0.11, 1.1, 9.0], "600 K": [0.0076, 0.075, 0.75, 6.8], "900 K": [0.0058, 0.058, 0.58, 5.4]}, "conductivity_over_relaxation_time_by_axis_1e18_per_ohm_m_s": {"a": {"300 K": [0.0024, 0.024, 0.23, 1.7], "600 K": [0.0014, 0.014, 0.14, null], "900 K": [null, null, null, null]}, "b": {"300 K": [0.0068, 0.067, 0.65, 4.3], "600 K": [0.0033, 0.033, 0.33, 2.6], "900 K": [0.0022, 0.022, 0.22, 1.9]}, "c": {"300 K": [0.023, 0.23, 2.3, 21], "600 K": [0.018, 0.18, 1.8, 17], "900 K": [0.014, 0.14, 1.4, 13]}}, "fermi_level_below_the_valence_band_top_eV": {"300 K": [-0.14, -0.08, -0.02, 0.06], "600 K": [-0.35, -0.24, -0.12, 0.02], "900 K": [-0.58, -0.41, -0.23, -0.04]}, "conductivity_mass_in_electron_masses": {"300 K": [2.6, 2.6, 2.7, 3.1], "600 K": [3.7, 3.7, 3.8, 4.2], "900 K": [4.8, 4.8, 4.9, 5.3]}, "seebeck_mass_in_electron_masses": {"300 K": [5.1, 5.1, 5.1, 5.2], "600 K": [4.5, 4.5, 4.5, 4.2], "900 K": [3.8, 3.8, 3.8, 3.6]}, "highest_power_factor_over_relaxation_time_1e10_W_per_m_K2_s": {"300 K": 17, "600 K": 23, "900 K": 25}, "doping_at_that_power_factor_per_cm3": {"300 K": 7e+20, "600 K": 1e+21, "900 K": 1e+21}, "seebeck_coefficient_at_that_power_factor_microvolt_per_K": {"300 K": 161, "600 K": 186, "900 K": 214}, "gap_of_these_bands_eV": 3.71}, "ground_state": {"method": "r²SCAN", "program": "dft", "energy_above_hull_meV_per_atom": 89, "magnetic_order": "none"}, "notes_on_the_results": {"notes": ["The bands have a gap of 3.71 eV, against a gap of 3.73 eV without spin–orbit coupling.", "Within 0.3 eV of their top, the valence bands have maxima at a point near k = (0.17, 1, 0) (2 valleys, in one spin–orbit branch), at a point near k = (0.31, 1, 0) (2 valleys, in one spin–orbit branch, 0.01 eV lower), at a point near k = (0.2, 0.01, 0.5) (2 valleys, 0.20 eV lower), at the zone-boundary point k = (0.5, 0.5, 0) (2 valleys, in one spin–orbit branch, 0.26 eV lower) and further off at other points. Here k is in the reciprocal axes of the conventional cell. Valleys with a barrier of under 15 meV between them count as one. Where the coupling parts the spins, a valley that is named for a point may lie beside it. Where two bands cross, the interpolation can make the crossing look like a valley.", "The sums count the calculated bands' states within 1.2 eV of the band edges, with BoltzTraP2's limit on the Fermi function's argument (fd._FD_XMAX) set to 60. For the second set, our script finds the mean squared velocity at each energy in bins of 0.005 meV, on up to eight randomly shifted k-meshes.", "BoltzTraP2 interpolated the bands from 433 k-points that symmetry leaves distinct, and misses further points near the edges by about 1 meV. The crystal's lattice planes lie up to 10.7 Å apart, so each k-point near a band edge was put on a line of 12 across the zone, at right angles to those planes. As a check, the sums were repeated with lines of half as many, and with a Fourier series that is smoother from one line to the next, each time with other random shifts. That changes the given tables of Seebeck coefficients and conductivities by 5% or less, with a coefficient's size taken as at least 86 μV/K and at most 500. Any that it changes by over 5%, or doesn't give, is null, as is an axis's coefficient wherever its conductivity is. So is any mass or power factor that rests on one, or itself changes by over 10%, or whose best doping isn't settled.", "The highest power factor is sought among the dopings of 10¹⁷ to 10²¹ per cm³ that give the coefficient the carriers' own sign, and leave the Fermi level within 0.5 eV of the gap. At 600 and 900 K it is still rising at one of those limits.", "The remaining notes are on the crystal's structure and ground state.", "The crystal lies 89 meV per atom above another structure of this formula, one from our own calculations in space group Cmc2_1 too but with its atoms arranged differently."]}, "run_times": {"this_property": ["r²SCAN+SOC single point with band energies, 3 runs (16 atoms, 48 k-points): from 29 s (bands at 40 k-points) to 2.3 min (bands at 165 k-points) on 16 vCPUs, summing to 3.4 min.", "r²SCAN+SOC single point with band energies, 2 runs (16 atoms, 48 k-points, bands at 135 k-points): 3.5 to 4.1 min each on 16 vCPUs (Intel Xeon).", "BoltzTraP2, band interpolation and Boltzmann transport, 3 runs (16 atoms, 28 bands): from 35 s (231 irreducible k-points) to 40 s (433 irreducible k-points) on 4 vCPUs (AMD EPYC), summing to 1.9 min.", "BoltzTraP2, band interpolation and search for valleys (16 atoms, 28 bands, 169 irreducible k-points): 3 s on 4 vCPUs (Intel Xeon).", "Together these used 3.1 vCPU-hours."]}}